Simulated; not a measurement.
{"formula": "Cu6SnWS8", "space_group": "F-43m", "property": "point defect", "of": {"defect": "Sn on Cu's site"}, "method": {"name": "HSE06 supercell at one k-point, with the atoms held where r²SCAN left them after a search in PBEsol, and corrected for its size", "program": "VASP 6.6.1, with our DFT code for the band gap and the permittivities, and pydefect 0.10.1 for the correction", "known_error": "This sort of defect wasn't checked systematically, but donors' levels deeper than 0.1 eV were 0.3 eV from measured ones on average, and anion vacancies' 0.5 eV."}, "notes": ["Charges from +3 to +1 were calculated, in a supercell of 64 atoms whose images lie 10.8 Å apart. There, at one mean-value k-point, away from Γ, VASP relaxed ten defect structures with PBEsol, and then, with r²SCAN, the best at each charge that the defect held. A relaxation stops, often at its first step in the second functional, once it is predicted to gain under 4 meV more in the first or 8 meV in the second, and that gain is counted. One that runs out of steps may have up to 50 meV left. The size correction (after Kumagai and Oba) uses a static permittivity of 8.4.", "Only the nearest neighbours are listed, so longer bonds may be left out.", "A shallow level's depth isn't the hybrid's own, since the model takes its mass and permittivity from the study in r²SCAN.", "The remaining notes are on the crystal's structure and ground state.", "r²SCAN puts Cu's and Ag's filled d levels too high, so such a compound's gap is typically 0.6 to 1.1 eV too narrow, and can close."], "caution": "Some of these results are doubtful; see the notes after them.", "values": {"host_band_gap_eV": 1.6, "stable_charges": [1, 0], "further_charges_may_be_stable": true, "transition_levels": [{"charges": "+1/0", "above_valence_band_eV": 1.56, "below_conduction_band_eV": 0.05, "kind": "shallow donor"}]}, "structure": {"cell": {"a": 10.808}, "sites": [["Cu", "24f", 0.2515, 0, 0], ["Sn", "4c", 0.25, 0.25, 0.25], ["W", "4a", 0, 0, 0], ["S", "16e", 0.3803, 0.3803, 0.3803], ["S", "16e", 0.8795, 0.8795, 0.8795]], "relaxed_in": "r²SCAN", "starting_structure": "a calculated one from the Materials Cloud three-dimensional crystals database, as copied in the data set Massive Atomic Diversity"}, "ground_state": {"method": "r²SCAN", "program": "our DFT code", "energy_above_hull_meV_per_atom": 0, "magnetic_order": "none"}, "notes_on_the_results": {"notes": ["VASP then ran HSE06 on one of the defect's structures and on the perfect cell, with the atoms held. Those are the states that were stable in r²SCAN or might become so, and the hybrid hasn't tested any other charge. The valence-band top is the perfect cell's highest level, moved by r²SCAN's step from its k-point to the true top, and the gap of 1.6 eV is HSE06's by our DFT code. These values leave out spin–orbit coupling, which narrows the ground state's gap by 0.03 eV.", "As the Fermi level rises through the gap, the defect's charge goes from +1 to 0. (+1/0) is shallow: no supercell had that charge, and a hydrogen-like model with a calculated band mass of 0.24 free-electron masses binds it by roughly 0.047 eV. No negative state was found to be stable in the gap.", "Counting from the valence-band top, the study from r²SCAN's energies, in the same gap, has (+1/0) shallow, about 0.047 eV from the conduction-band bottom by a hydrogen-like model.", "At a charge of +1, it has 5 S at 2.61 to 3.17 Å and 2 Cu at 2.88 Å, where Cu had 4 S at 2.31 Å and 1 W at 2.72 Å (of which 1 W is now 3.90 Å away and 1 S is now 3.78 Å away), and lies 1.7 Å off the site.", "No run was made at a charge of 0, so a deeper state there isn't ruled out. No run was made at a negative charge, since the search stops where PBEsol shows no level of the defect's own for more electrons, so such a state isn't ruled out.", "The remaining notes are on the crystal's structure and ground state.", "Learned potentials relaxed some other structures of this formula and put them higher, and DFT didn't calculate them, so one may still be lower."]}, "run_times": {"this_property": ["Our DFT code, r²SCAN single point (16 atoms, 3×3×3 k-mesh): 11 s on 4 vCPUs (AMD EPYC).", "Our DFT code, HSE06 single point (16 atoms, 4×4×4 k-mesh): 38 s on 16 vCPUs (AMD EPYC).", "Our DFT code, r²SCAN single point with band energies (16 atoms, 4×4×4 k-mesh, bands at 4 k-points): 13 s on 4 vCPUs (AMD EPYC).", "Our DFT code, r²SCAN DFPT Γ-point phonons, permittivity and Born charges with their ground state (16 atoms, 5×5×5 k-mesh, further k-points of its own for the field's response): 98 s on 16 vCPUs (AMD EPYC).", "pydefect, finite-size charge corrections, 14 runs: 2 to 3 s each on 4 vCPUs (AMD EPYC), summing to 34 s.", "Its runs, timed or not, include those on the perfect crystal, and the semilocal search for the defect's structures."]}}